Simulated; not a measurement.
{"formula": "SrNiPdGa", "space_group": "R3m", "property": "electric field gradients and quadrupole couplings", "method": {"name": "r²SCAN", "program": "our DFT code", "known_error": "In our tests on 74 crystals, 83 quadrupole couplings of various elements lay typically 10% from the measured ones, and within 25% four times in five, though small ones can be far off."}, "notes": ["The gradients are for atoms at rest. Vzz is the tensor's principal value of largest size. A coupling is the size of eQVzz/h, for the isotope's tabulated quadrupole moment Q (Stone, IAEA, INDC(NDS)-0833, 2021).", "The gradient at Pd is what is left of large parts that cancel. In our repeats of gradients over 0.3 × 10²¹ V/m² that passed our other checks, our DFT code's and VASP's sizes differed by over a quarter at 3 of 36 sites of Pd and 12 of 55 of Pt.", "The gradient at Ni is less sure than the known error says. In our repeats of gradients over 0.3 × 10²¹ V/m² that passed our other checks, our DFT code's and VASP's sizes differed by over a quarter at 17 of 48 sites of Ni and 12 of 44 of Ir, against 4% of all others."], "caution": "Some of these results are doubtful; see the notes after them.", "values": {"sites": {"Sr": {"Vzz_1e21_V_per_m2": -9.19, "asymmetry": 0.0, "isotope": "87Sr", "quadrupole_coupling_size_MHz": 67.8, "highest_NQR_line_MHz": 11.3}, "Ni": {"Vzz_1e21_V_per_m2": 2.71, "asymmetry": 0.0, "isotope": "61Ni", "quadrupole_coupling_size_MHz": 10.6, "highest_NQR_line_MHz": 5.31}, "Pd": {"Vzz_1e21_V_per_m2": 9.16, "asymmetry": 0.0, "isotope": "105Pd", "quadrupole_coupling_size_MHz": 146, "highest_NQR_line_MHz": 43.9}, "Ga": {"Vzz_1e21_V_per_m2": 10.7, "asymmetry": 0.0, "Vzz_axis": "along c", "isotope": "69Ga", "quadrupole_coupling_size_MHz": 44.2, "highest_NQR_line_MHz": 22.1}}}, "structure": {"cell": {"a": 4.264, "c": 15.875}, "sites": [["Sr", "3a", 0, 0, 0], ["Ni", "3a", 0, 0, 0.1895], ["Pd", "3a", 0, 0, 0.806], ["Ga", "3a", 0, 0, 0.5063]], "relaxed_in": "r²SCAN", "starting_structure": "a calculated one from the Alexandria database"}, "ground_state": {"method": "r²SCAN", "program": "our DFT code", "energy_above_hull_meV_per_atom": 55, "magnetic_order": "none"}, "notes_on_the_results": {"notes": ["By Löwdin's projections, Ga's p orbital along the axis of Vzz holds 0.79 electrons, and the two across it 0.86 each on average. These counts move charge from anions to cations, so they compare only between sites with like neighbours, and to about 0.03 electron. In our tests an imbalance of under 0.2 electron followed the gradient poorly.", "At Sr, Ni and Pd, a coarser mesh of k-points may change the gradient by up to a quarter, or by 0.04 × 10²¹ V/m² where it is small."]}, "run_times": {"this_property": ["Our DFT code, r²SCAN single point with electric field gradients, 2 runs (4 atoms): 19 s (5,400 k-points) and 42 s (16,000 k-points) on 16 vCPUs (AMD EPYC).", "Our DFT code, r²SCAN single point (4 atoms, 2,560 k-points): 43 s on 4 vCPUs (AMD EPYC).", "Together these used 19 vCPU-minutes."]}}